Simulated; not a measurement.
{"step": "AlHF* → AlH* + F*", "face": "Al₃Ta(110)", "about": "Part of a network of reactions for the thermal atomic layer deposition of Al3Ta on itself. The slab was cut from the crystal at rev-vdW-DF2's lattice (a = 3.846, c = 8.550 Å), and is 8.1 Å thick, with its lowest 57% of atoms held and Al outermost. In rev-vdW-DF2 it had the lowest surface energy of 23 endings of 9 low-index faces that aren't polar, each in its smallest cell, at chemical potentials midway between those of the film's equilibria with its two neighbouring solids. In rev-vdW-DF2's tests of this slab with Cl, CO and an adatom, a finer k-mesh than the energies' moved an energy of adsorption by up to 0.01 eV (0.7%), a wider cell (where the site was the same) by 0.01 eV (0.6%), and more held layers by 0.04 eV (2.3%), where the percentages are of those energies' mean size.", "method": "Plane-wave PAW DFT in our DFT code. rev-vdW-DF2 made the structures and vibrations, from starts that learned potentials proposed, and r²SCAN+rVV10, optB88-vdW and RPBE are single points on those structures. optB88-vdW is close kin to rev-vdW-DF2, so their agreement shows little, and RPBE has no dispersion, so it binds large fragments too weakly. A star marks what is adsorbed. Each fragment is alone in its cell on a clean face, where a film that grows is crowded and rough. Energies are electronic, with no zero-point energy unless they say so. The slab is Al66Ta18, with its lowest 48 atoms held, in a cell of 1.40 nm² by 25 Å, with a dipole correction. Its k-mesh is 2×2 shifted for structures and 3×3 for energies, which are extrapolated from a Gaussian smearing of 0.2 eV. Each energy had a search for lower electronic states. rev-vdW-DF2's also tested for a magnet, and the other methods have spin only where it found one. Wavenumbers are with the slab held still, so by the reduced mass the stretch of a bond to one of its atoms is too low, by up to about half where that atom is much the lighter. Reactants and products are each at their lowest found, and apart, from runs that aren't among those timed here. Atoms count as bonded within 1.22 times the sum of their covalent radii plus 0.1 Å, and hollows of different stacking aren't told apart.", "search": "The learned potential PET-MAD began 18 scans and 40 guesses with the bonds half made, and refined the lowest, which it also tried at 24 other places. Another learned potential climbed from 32 copies of the lowest tops. DFT tried 3 of the lowest paths, and a lower one may exist. Moves between sites and conformers are taken to be faster than the step. One calculator jumped between all these structures, which is the likely cause of any warning on its trajectory's energy.", "known_errors": ["Against 15 barriers of small molecules on Ru, Rh, Ir and NiAl, derived from measurements (three are those of functionals that match molecular beams, one of them RPBE), the mean absolute error was 0.41 eV (46% of the mean size) in rev-vdW-DF2, 0.50 (55%) in r²SCAN+rVV10, 0.35 (39%) in optB88-vdW and 0.16 (18%) in RPBE. On average rev-vdW-DF2 put the 7 from the gas 0.56 eV (77%) too low, the 5 splittings on the surface 0.29 eV (31%) too low and the 3 recombinations 0.28 eV (22%) too high. In rev-vdW-DF2, 29 differences between them of over 0.2 eV (0.87 on average) were 58% off, and 86% had the right sign. So rev-vdW-DF2 missed our pass mark (0.2 eV and 25%, with differences under 50% off and 85% right in sign). RPBE met it. Trends between faces are barely tested. No measured case had a halogen, a precursor or a large ligand, or was on Mo or a silicide.", "In all 26 whole reactions that were checked against tabulated enthalpies (of metal halides, carbonyls and RuO₄), all four methods put the way from the gaseous precursor to the film too far uphill, by a mean 1.6 to 1.9 eV a molecule (47% to 57% of the mean size). Their spread doesn't show this error, and how it's shared among the steps is unknown.", "A random 162 steps were searched again on PET-MAD alone, about three times as hard and from another seed. In rev-vdW-DF2 its top was over 0.1 eV lower (about 14% of a typical barrier) in 24, and that much higher in 11. Only 10 of the lower ones were converged saddles that lead to the products, and those were at most 0.5 eV lower.", "As a test of the program alone, VASP made r²SCAN+rVV10 single points on the same structures for 1099 steps of smaller fragments without spin. Its barriers differed from our DFT code's by a mean 0.004 eV (0.6% of their mean size), and by at most 0.03."], "outcome": "The top is a saddle that was converged on DFT's forces, with a negative curvature along its mode. DFT relaxations from its two sides gave the structures before and after it. Those could stop at 0.05 eV/Å, so either may be a shelf and no true minimum.", "top_above_the_reactants_eV": {"rev-vdW-DF2": 0.59, "r²SCAN+rVV10": 0.68, "optB88-vdW": 0.6, "RPBE": 0.59, "range": "0.09 eV, 15% of their mean size (0.09 eV without RPBE)"}, "reaction_energy_eV": {"rev-vdW-DF2": 0.61, "r²SCAN+rVV10": 0.78, "optB88-vdW": 0.61, "RPBE": 0.57, "range": "0.21 eV, 33% of their mean size (0.17 eV without RPBE)", "signs": "agree"}, "rates": {"about": "By transition-state theory, at kT/h over the highest in free energy of the top and the two sides, with no tunnelling, diffusion or count of equivalent paths. Where two fragments meet, a constant is per site, and is to be multiplied by both coverages. The adsorbate's atoms vibrate harmonically on a rigid slab, with imaginary modes and those under 50 cm⁻¹ raised to that, which understates the entropy of what is loosely bound.", "°C": [200, 300, 400], "forward": {"rev-vdW-DF2_zero_point_change_to_the_top_eV": -0.03, "rev-vdW-DF2_prefactor_over_the_top_at_300_°C_per_s": "1.1e+13", "log10_rate_constant_per_s": {"rev-vdW-DF2": [6.9, 8.0, 8.9], "r²SCAN+rVV10": [5.0, 6.5, 7.5], "optB88-vdW": [6.8, 8.0, 8.8], "RPBE": [7.1, 8.2, 8.9], "range": [2.1, 1.7, 1.4], "range_without_RPBE": [1.9, 1.5, 1.4]}}, "backward": {"rev-vdW-DF2_zero_point_change_to_the_top_eV": 0.0, "rev-vdW-DF2_prefactor_over_the_top_at_300_°C_per_s": "1.1e+13", "log10_rate_constant_per_s": {"rev-vdW-DF2": [13.0, 13.1, 13.1], "r²SCAN+rVV10": [13.0, 13.1, 13.1], "optB88-vdW": [13.0, 13.1, 13.1], "RPBE": [12.8, 12.9, 12.9], "range": [0.2, 0.2, 0.2], "range_without_RPBE": [0.0, 0.0, 0.0]}}}, "in_rev-vdW-DF2": {"apart": {"AlHF*": "Al to 4 Al and 1 Ta; F to 1 Al", "AlH*": "Al to 5 Al; H to 1 Al", "F*": "F to 2 Al"}, "along_the_path": {"before": {"eV_against_the_top_on_the_structures_mesh": -0.58, "parting_Al1–F2_Å": 1.86, "bonded": "Al to 4 Al and 1 Ta; F to 1 Al"}, "top": {"eV_against_the_top_on_the_structures_mesh": 0.0, "parting_Al1–F2_Å": 2.5, "bonded": "Al to 4 Al and 1 Ta; F to 2 Al"}, "after": {"eV_against_the_top_on_the_structures_mesh": -0.05, "parting_Al1–F2_Å": 2.87, "bonded": "Al to 4 Al and 1 Ta; F to 2 Al"}}, "at_the_top": {"bonds_to_the_slab_Å": {"Al1–Ta(s)": [2.58], "Al1–Al(s)": [2.82, 2.91, 2.93, 3.05], "F2–Al(s)": [1.85, 2.24]}, "own_bonds_Å": {"Al1–H3": 1.59}, "bader_charge_e": -0.64, "bader_charges_e": {"Al1": 1.02, "F2": -0.98, "H3": -0.69}, "work_function_eV": {"clean": 4.01, "with_it": 4.19}, "d_band_centre_of_the_bonded_atoms_when_clean_eV": 0.47, "largest_move_of_a_slab_atom_Å": 0.14, "wavenumbers_cm-1": "116i 71 104 151 291 353 371 479 1868", "structure_Å": "Al1 0.00 0.00 1.33; F2 0.38 -2.46 1.52; H3 -0.12 0.10 2.91; Ta(s) 0.12 -0.11 -1.25; Al(s) 1.53 -2.32 0.08; Al(s) -1.27 2.16 0.01; Al(s) -1.27 -2.29 0.01; Al(s) 1.49 2.13 0.02"}}, "notes": ["In r²SCAN+rVV10 the top lies below the reactants or the products, so the barrier is only the rise to the higher of those."], "run_times": ["a search for a fragment's poses with the learned potential PET-MAD (87 atoms): 217 s on 16 vCPUs (AMD EPYC).", "a search for a step's saddles with the learned potential PET-MAD (87 atoms): 455 s on 16 vCPUs (AMD EPYC).", "rev-vdW-DF2 search for a saddle and its ends in our DFT code, with the learned potential PET-MAD choosing the steps (87 atoms): 569 s on 16 vCPUs (AMD EPYC).", "rev-vdW-DF2 relaxation of a slab in our DFT code (84 atoms): 35 s on 16 vCPUs (AMD EPYC).", "rev-vdW-DF2 single point on a slab in our DFT code, with a search for lower electronic states, 3 runs (84 to 87 atoms): 18 to 771 s each on 16 vCPUs (AMD EPYC, Intel Xeon).", "r²SCAN+rVV10 single point on a slab in our DFT code, with a search for lower electronic states, 2 runs (84 to 87 atoms): 126 to 393 s each on 16 vCPUs (AMD EPYC, Intel Xeon).", "optB88-vdW single point on a slab in our DFT code, with a search for lower electronic states, 2 runs (84 to 87 atoms): 29 to 42 s each on 16 vCPUs (AMD EPYC).", "RPBE single point on a slab in our DFT code, with a search for lower electronic states, 2 runs (84 to 87 atoms): 28 to 38 s each on 16 vCPUs (AMD EPYC).", "searches for saddles and their ends with a learned potential, and not DFT (87 atoms): 39 s on one shared H100.", "rev-vdW-DF2 force constants of an adsorbate by finite differences in our DFT code (87 atoms): 703 s on 16 vCPUs (Intel Xeon)."]}